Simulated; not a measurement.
{"material": "amorphous SiO₂/largely crystalline HfO₂ with an oxide layer of 75% B and 25% Lu", "family": "dipole layers between amorphous silica and largely crystalline hafnia", "design": {"dopant": "Lu", "codopant": "B", "share": 75}, "added_cations_1e14_per_cm2": {"B": 5.44, "Lu": 1.81}, "method": "Learned potentials made this structure. NEP89 quenched the two films, and PET-MAD relaxed them, and then, with every mass set to 25 u, melted the middle of the stack at 5000 K, held it at 3200 K for 4.5 ps, cooled it to 1400 K in 9 ps and then to 100 K, and relaxed it. r²SCAN at 500 eV (PAW, Γ point, dipole correction) then relaxed it for up to 12 steps, towards 0.12 eV/Å. Atoms tagged 0 stayed where the potentials put them, and those tagged 2 moved as one body. The undoped stacks' and crystalline oxides' values were calculated beforehand in the DFT code, with the same PAW files. A threshold shift is the vacuum step of a blank, which is the same stack with a layer of HfO₂, less this stack's.", "check_against_measurements": "This method missed its check: for six elements, differences between mean shifts were 0.32 V off, where 0.25 was allowed and predicting no change gives 0.44. That supports a large change's direction, and not its size. The other quantities are unchecked. No measured shift was compared for B. No measured shift was compared for Lu.", "limits": "There is no silicon channel, gate metal or fixed charge, and the layer was put at the interface by hand. The potentials have no explicit long-range electrostatics. PET-MAD's energies favour large dipoles more than r²SCAN's do, so it probably exaggerates differences between layers. The slab's free faces can set its gap. The melt's height is fixed by an assumed volume for each oxide, which the added thickness mostly repeats.", "note": "This is one small glass. Its step scatters from glass to glass by 0.6 to 1.2 V, depending on the layer, so only the mean of many is a prediction. A state's shares are as the DFT code divides it among the atoms, and another division would give other shares.", "zero_of_the_shifts": "The blank only adds HfO₂ to HfO₂, which should shift nothing, yet its vacuum step lies 0.26 ± 0.05 V from that of the stack with no layer, for an unknown cause. So the zero of these shifts is unsure by about that much, and those from the blank were mostly more negative than the measured ones. This layer's mean shift is negative from the blank and positive from the stack with no layer, so the calculation doesn't show which way it moves a threshold.", "threshold_shift_of_all_cells_V": {"mean": -0.133, "standard_error": 0.079, "cells": 128, "mean_from_the_stack_with_no_layer": 0.132}, "r2SCAN": {"vacuum_step_hafnia_less_silica_eV": -2.927, "slab_gap_eV": 3.505, "highest_filled_state_shares": {"Si": 0.01, "O": 0.84, "Hf": 0.0, "B": 0.02, "Lu": 0.13}, "lowest_empty_state_shares": {"Si": 0.0, "O": 0.4, "Hf": 0.6, "B": 0.0, "Lu": 0.0}, "threshold_shift_V": 1.233, "largest_force_left_eV_per_angstrom": 0.117, "dopants": {"B": {"effective_coordination_number": 3.29, "oxygen_bond_angstrom": 1.413, "share_of_its_oxygens_on_Si": 0.37, "share_of_its_oxygens_on_Hf": 0.63}, "Lu": {"effective_coordination_number": 4.15, "oxygen_bond_angstrom": 2.125, "share_of_its_oxygens_on_Si": 0.5, "share_of_its_oxygens_on_Hf": 0.6}}, "Si_O_Si_bridges": 40, "oxygens_on_one_Si": 16, "O_O_bonds": 0}, "structure_from_the_learned_potentials": {"cell_angstrom": [10.5, 10.5, 29.0], "elements": "Si O O O O O Si O O O O O Si Si O Si O O O Si O O O Si O Si Si Si O O Si Si O Si Si Si O O O Si Si O Si O O Si O O O O O Si O Si O O O O Si O Si O Si O O O O O O O O O O O O O O O Hf Hf O O O O O Hf Hf Hf Hf O O O O O O O Hf O Hf Hf O Hf O Hf Hf O O O O O Hf O O O O O O Hf O O O Hf O O Hf Hf O Hf O O Hf O Hf Hf O Hf O O O O O O Hf Hf O O O O O O O B O O O B B B B O Lu O B Lu", "tags": "11011111001111111000010010000111011000100000100000101010101000101110011111122212122121211121221121222221222111211212211212111112221221221112221111111111111111111111", "positions_angstrom": [[9.02, 1.345, 14.394], [0.676, 3.701, 12.032], [5.498, 1.942, 7.929], [5.423, 8.428, 12.024], [7.765, 0.256, 14.362], [3.618, 7.513, 10.287], [2.453, 6.64, 9.59], [2.076, 5.701, 13.119], [8.62, 5.064, 6.83], [3.021, 6.167, 8.136], [2.115, 0.677, 11.885], [7.09, 6.371, 11.729], [4.77, 8.608, 10.577], [7.06, 9.409, 14.922], [9.634, 6.493, 11.697], [5.639, 4.929, 14.099], [10.053, 7.263, 13.945], [2.45, 4.68, 5.927], [6.457, 4.384, 8.158], [3.416, 8.642, 6.39], [3.221, 0.674, 7.569], [8.252, 5.883, 9.392], [1.993, 8.897, 7.186], [6.089, 3.212, 7.107], [5.518, 3.644, 13.103], [8.752, 9.887, 7.452], [2.376, 6.126, 6.621], [6.188, 8.374, 7.941], [5.011, 3.895, 6.104], [3.616, 1.888, 10.001], [2.031, 4.584, 11.936], [3.552, 0.907, 11.288], [9.232, 0.253, 6.152], [8.394, 5.707, 11.005], [9.755, 2.986, 11.676], [0.744, 7.982, 7.713], [3.233, 3.182, 7.922], [9.786, 8.64, 7.624], [1.124, 7.538, 9.244], [7.53, 5.58, 7.945], [8.826, 3.444, 6.731], [0.48, 1.343, 7.77], [0.002, 1.269, 6.21], [3.533, 9.895, 5.36], [2.088, 5.374, 10.519], [3.462, 3.5, 6.323], [7.404, 2.807, 6.259], [4.726, 8.61, 7.324], [8.807, 0.345, 8.771], [3.287, 2.171, 5.416], [5.083, 6.319, 13.431], [3.953, 1.818, 8.471], [9.415, 7.124, 17.711], [2.821, 0.724, 5.963], [3.332, 3.66, 12.142], [9.991, 2.781, 5.803], [4.15, 10.069, 10.602], [9.069, 2.975, 8.273], [6.222, 7.267, 12.776], [6.768, 6.92, 7.523], [9.789, 1.638, 8.83], [0.836, 6.633, 6.783], [0.919, 4.018, 15.948], [7.237, 9.408, 7.278], [7.13, 8.097, 13.881], [10.063, 1.981, 10.398], [8.73, 2.404, 15.604], [3.229, 7.18, 5.709], [1.272, 0.677, 5.449], [8.654, 4.126, 11.29], [3.163, 9.851, 15.91], [6.008, 8.512, 9.528], [0.853, 4.975, 19.316], [8.855, 5.106, 19.821], [0.882, 1.82, 19.562], [10.107, 5.199, 23.591], [2.05, 5.205, 23.63], [7.618, 3.457, 21.822], [3.923, 3.074, 16.295], [0.902, 10.45, 23.211], [10.119, 8.789, 12.099], [10.145, 3.449, 21.633], [2.052, 8.698, 23.63], [5.728, 3.626, 17.811], [4.852, 5.211, 23.572], [10.379, 0.105, 19.524], [3.483, 8.704, 22.095], [10.208, 3.314, 19.374], [1.322, 6.558, 14.641], [3.836, 8.787, 19.896], [4.854, 1.71, 23.573], [1.573, 7.36, 18.904], [10.144, 6.951, 21.634], [4.893, 6.956, 21.613], [3.154, 3.653, 18.078], [6.86, 6.75, 18.049], [8.735, 5.207, 22.118], [2.125, 8.6, 14.019], [8.735, 1.707, 22.118], [0.903, 6.952, 23.212], [7.62, 6.959, 21.822], [6.143, 10.459, 23.205], [4.852, 8.708, 23.569], [2.835, 8.835, 17.967], [0.904, 3.45, 23.212], [2.364, 10.451, 21.812], [4.892, 3.454, 21.617], [4.562, 10.044, 17.692], [1.8, 5.356, 16.433], [3.599, 5.272, 20.012], [6.145, 3.458, 23.205], [6.683, 1.266, 19.082], [8.434, 4.58, 16.68], [7.292, 5.209, 23.635], [4.01, 1.665, 19.957], [2.367, 3.454, 21.815], [10.108, 8.707, 23.59], [8.024, 8.568, 18.121], [8.432, 2.741, 18.099], [2.054, 1.7, 23.63], [4.68, 4.584, 15.35], [6.145, 6.958, 23.202], [6.466, 8.819, 19.467], [10.45, 3.364, 17.113], [5.319, 7.065, 19.512], [7.302, 4.788, 18.349], [1.286, 9.912, 18.399], [3.484, 1.703, 22.098], [7.295, 1.71, 23.64], [7.617, 10.46, 21.823], [2.519, 5.638, 18.325], [7.292, 8.71, 23.636], [3.483, 5.206, 22.098], [5.207, 0.038, 19.534], [2.364, 6.954, 21.811], [8.735, 8.709, 22.116], [9.301, 8.637, 19.872], [8.7, 0.183, 18.257], [6.053, 5.148, 19.901], [4.891, 10.457, 21.617], [10.112, 1.701, 23.586], [10.143, 10.447, 21.631], [10.264, 6.763, 19.468], [4.659, 3.547, 19.499], [4.566, 1.643, 12.346], [10.381, 0.538, 14.572], [9.163, 2.127, 12.931], [5.561, 9.66, 15.463], [2.054, 7.872, 16.186], [10.488, 4.934, 14.951], [4.603, 1.301, 16.037], [8.046, 1.4, 18.82], [8.868, 1.68, 20.045], [7.16, 5.282, 14.441], [4.024, 6.988, 17.977], [4.586, 10.412, 16.191], [8.952, 3.22, 16.703], [9.898, 7.564, 12.516], [2.509, 8.837, 15.296], [7.932, 8.689, 16.124], [0.885, 10.09, 13.068], [2.061, 3.001, 15.475], [4.47, 2.996, 12.529], [8.587, 6.335, 15.391]]}, "structure_after_r2SCAN": {"cell_angstrom": [10.5, 10.5, 29.0], "elements": "Si O O O O O Si O O O O O Si Si O Si O O O Si O O O Si O Si Si Si O O Si Si O Si Si Si O O O Si Si O Si O O Si O O O O O Si O Si O O O O Si O Si O Si O O O O O O O O O O O O O O O Hf Hf O O O O O Hf Hf Hf Hf O O O O O O O Hf O Hf Hf O Hf O Hf Hf O O O O O Hf O O O O O O Hf O O O Hf O O Hf Hf O Hf O O Hf O Hf Hf O Hf O O O O O O Hf Hf O O O O O O O B O O O B B B B O Lu O B Lu", "tags": "11011111001111111000010010000111011000100000100000101010101000101110011111122212122121211121221121222221222111211212211212111112221221221112221111111111111111111111", "positions_angstrom": [[9.27, 1.085, 14.333], [0.841, 3.57, 12.024], [5.498, 1.942, 7.929], [5.475, 8.194, 12.045], [8.051, -0.036, 14.319], [3.613, 7.461, 10.32], [2.446, 6.624, 9.578], [2.348, 5.52, 13.059], [8.62, 5.064, 6.83], [3.021, 6.167, 8.136], [2.228, 0.619, 11.936], [7.14, 6.132, 11.689], [4.82, 8.492, 10.615], [7.382, 9.088, 14.835], [9.697, 6.342, 11.691], [5.934, 4.698, 14.034], [10.312, 6.96, 13.929], [2.45, 4.68, 5.927], [6.457, 4.384, 8.158], [3.416, 8.642, 6.39], [3.221, 0.674, 7.569], [8.308, 5.799, 9.382], [1.993, 8.897, 7.186], [6.089, 3.212, 7.107], [5.728, 3.608, 12.855], [8.752, 9.887, 7.452], [2.376, 6.126, 6.621], [6.188, 8.374, 7.941], [5.011, 3.895, 6.104], [3.654, 1.78, 10.001], [2.178, 4.463, 11.826], [3.651, 0.828, 11.3], [9.232, 0.253, 6.152], [8.482, 5.545, 10.974], [9.914, 2.856, 11.676], [0.744, 7.982, 7.713], [3.233, 3.182, 7.922], [9.786, 8.64, 7.624], [1.128, 7.536, 9.25], [7.53, 5.58, 7.945], [8.826, 3.444, 6.731], [0.48, 1.343, 7.77], [0.002, 1.269, 6.21], [3.533, 9.895, 5.36], [2.07, 5.33, 10.467], [3.462, 3.5, 6.323], [7.404, 2.807, 6.259], [4.726, 8.61, 7.324], [8.807, 0.345, 8.771], [3.287, 2.171, 5.416], [5.352, 6.166, 13.607], [3.953, 1.818, 8.471], [9.824, 6.747, 17.6], [2.821, 0.724, 5.963], [3.531, 3.605, 11.908], [9.991, 2.781, 5.803], [4.261, 9.97, 10.71], [9.069, 2.975, 8.273], [6.373, 7.081, 12.746], [6.768, 6.92, 7.523], [9.789, 1.638, 8.83], [0.836, 6.633, 6.783], [1.263, 3.636, 15.819], [7.237, 9.408, 7.278], [7.432, 7.882, 13.712], [10.18, 1.908, 10.373], [8.952, 2.097, 15.558], [3.229, 7.18, 5.709], [1.272, 0.677, 5.449], [8.794, 3.98, 11.298], [3.508, 9.475, 15.875], [6.028, 8.444, 9.538], [1.242, 4.54, 19.196], [9.264, 4.677, 19.754], [1.266, 1.382, 19.433], [10.537, 4.744, 23.495], [2.48, 4.75, 23.534], [8.048, 3.002, 21.726], [4.258, 2.661, 16.162], [1.332, 9.994, 23.115], [10.316, 8.584, 12.156], [10.574, 2.993, 21.538], [2.481, 8.243, 23.535], [6.128, 3.192, 17.739], [5.282, 4.756, 23.476], [10.768, -0.334, 19.424], [3.912, 8.248, 22.0], [10.605, 2.881, 19.26], [1.582, 6.252, 14.606], [4.257, 8.332, 19.815], [5.283, 1.255, 23.478], [1.976, 6.914, 18.823], [10.574, 6.496, 21.538], [5.323, 6.5, 21.518], [3.545, 3.218, 17.963], [7.268, 6.321, 17.98], [9.165, 4.751, 22.022], [2.367, 8.316, 14.002], [9.164, 1.251, 22.022], [1.332, 6.496, 23.117], [8.05, 6.503, 21.727], [6.573, 10.004, 23.11], [5.282, 8.253, 23.474], [3.241, 8.393, 17.889], [1.334, 2.995, 23.117], [2.794, 9.996, 21.717], [5.322, 2.999, 21.522], [4.962, 9.617, 17.621], [2.145, 4.954, 16.343], [3.986, 4.816, 19.915], [6.574, 3.002, 23.11], [7.084, 0.838, 19.013], [8.833, 4.236, 16.653], [7.722, 4.753, 23.539], [4.407, 1.213, 19.872], [2.796, 2.999, 21.72], [10.537, 8.252, 23.494], [8.412, 8.152, 18.02], [8.822, 2.344, 18.042], [2.484, 1.245, 23.534], [5.042, 4.181, 15.277], [6.574, 6.503, 23.107], [6.876, 8.387, 19.388], [10.814, 2.95, 16.985], [5.723, 6.628, 19.411], [7.688, 4.342, 18.304], [1.688, 9.447, 18.356], [3.914, 1.248, 22.003], [7.725, 1.255, 23.544], [8.046, 10.005, 21.728], [2.913, 5.195, 18.22], [7.722, 8.254, 23.54], [3.912, 4.75, 22.002], [5.621, -0.403, 19.447], [2.794, 6.498, 21.715], [9.164, 8.254, 22.021], [9.693, 8.196, 19.79], [9.09, -0.237, 18.162], [6.44, 4.708, 19.833], [5.321, 10.001, 21.521], [10.542, 1.245, 23.491], [10.572, 9.992, 21.535], [10.663, 6.334, 19.359], [5.04, 3.091, 19.389], [4.688, 1.582, 12.32], [10.646, 0.318, 14.562], [9.376, 1.929, 12.913], [5.88, 9.271, 15.376], [2.447, 7.467, 16.131], [10.812, 4.575, 14.865], [4.963, 0.901, 15.994], [8.444, 0.978, 18.739], [9.27, 1.241, 19.96], [7.47, 4.956, 14.378], [4.425, 6.542, 17.885], [4.936, 10.014, 16.13], [9.309, 2.864, 16.636], [10.07, 7.348, 12.529], [2.836, 8.479, 15.252], [8.236, 8.315, 16.032], [1.142, 9.851, 13.072], [2.412, 2.627, 15.335], [4.645, 2.949, 12.362], [8.905, 5.964, 15.347]]}, "run_times": ["melt and quench of 2 cells with the learned potential PET-MAD, 64 runs (164 atoms): 1,990 to 3,538 s each on 4 vCPUs (AMD EPYC, Intel Xeon).", "r²SCAN relaxation, 128 runs (164 atoms): 103 to 1,039 s each on 16 vCPUs (AMD EPYC, Intel Xeon).", "HSE06 single point, 4 runs (164 atoms): 439 to 869 s each on 16 vCPUs (AMD EPYC, Intel Xeon)."]}